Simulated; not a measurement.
{"formula": "Li2CeSbS4", "space_group": "Imma", "property": "magnetic ground state among collinear orders", "method": {"name": "r²SCAN", "program": "dft", "known_error": "On compounds of Ce, Yb and the actinides in our tests, it told rightly whether a magnet has a net moment or is an antiferromagnet in 29 of 41, and gave moments to 30 of 43 that have no magnetic order. Its competing phases and elements may have used any of our builds. Put on one zero, their energies agreed within 0.13 meV per atom in nine of ten, but about one magnetic run in fifty ended in another state."}, "notes": ["The moments are spins alone, and a site's is that within a sphere whose radius is about 0.4 of its atom's shortest bond.", "The values with spin–orbit coupling rest on a further run, with no atom moved and the spins started along c. All the others leave it out. A small change in Ce's spin doesn't show that the coupling matters little.", "r²SCAN leaves the 4f electron of trivalent Ce at the Fermi level, which can make an insulator a metal. A partly filled 4f shell has several states in r²SCAN, and a calculation can end in one that is up to 0.1 eV per atom above the lowest.", "Beside the open 4f shell of trivalent Ce, Eu or Yb, the gap in r²SCAN usually opens at the 4f levels, and was 4 to 8 times too narrow in our tests on five oxides.", "The moment on Ce is the spin alone, without the orbital moment, which opposes the spin and is usually larger."], "caution": "Some of these results are doubtful; see the notes after them.", "structure": {"cell": {"a": 7.782, "b": 8.017, "c": 11.153}, "sites": [["Li", "4a", 0, 0, 0], ["Li", "4c", 0.25, 0.25, 0.25], ["Ce", "4b", 0, 0, 0.5], ["Sb", "4d", 0.25, 0.25, 0.75], ["S", "8h", 0, 0.003, 0.7547], ["S", "8i", 0.2427, 0.25, 0.9979]], "relaxed_in": "r²SCAN", "starting_structure": "a calculated one from the Alexandria database"}, "values": {"magnetic_order": "ferromagnetic", "kind_of_order_is_decided_in_this_method": false, "net_moment_μB_per_formula_unit": 1.0, "magnetisation_T": 0.067, "site_moments_μB": {"Ce": 0.99}, "with_spin_orbit": {"sizes_of_spin_moments_μB": {"Ce": 0.98}, "net_spin_moment_μB_per_formula_unit": 0.99}, "without_it_on_the_same_k_points": {"sizes_of_spin_moments_μB": {"Ce": 0.99}, "net_spin_moment_μB_per_formula_unit": 1.0}, "list_of_orders": [{"order": "spins opposed in none of the Ce–Ce pairs at 4.01 Å and half at 6.80 Å", "energy_meV_per_magnetic_atom": -0.8}, {"order": "spins opposed in none of the Ce–Ce pairs at 4.01 Å and all at 6.80 Å", "energy_meV_per_magnetic_atom": -0.7}, {"order": "spins opposed in half of the Ce–Ce pairs at 4.01 Å and half at 6.80 Å", "energy_meV_per_magnetic_atom": -0.6}, {"order": "spins opposed in all of the Ce–Ce pairs at 4.01 Å and none at 6.80 Å", "energy_meV_per_magnetic_atom": -0.6}, {"order": "parallel spins", "energy_meV_per_magnetic_atom": 0}]}, "ground_state": {"method": "r²SCAN", "program": "dft", "energy_above_hull_meV_per_atom": 57}, "notes_on_the_results": {"notes": ["By their coarse meshes of k-points, the list's energies can be several meV off.", "The lowest orders that were compared lie within 1 meV per magnetic atom of each other, so in this method the crystal would order only below about 10 K, if at all, unless other pairs of spins couple more strongly.", "The magnetic order is undecided, since the lowest states are too close to rank with confidence. One of them has opposed spins and no net moment, and the values are for another.", "No state is clearly lower than this one, of those found from eight collinear starts. The list's distances and energies, per Ce, are from rougher runs with fewer k-points, on the structure relaxed from parallel spins. With the full k-points, and relaxed only where that promised a gain, the best other state lies 0.1 meV per Ce lower. That is so slight that parallel spins are shown by convention. In the rougher runs, an opposed order at −0.6 meV per Ce has a gap in r²SCAN that is 0.07 eV wider than parallel spins'. The list leaves out further states, from 0.0 up."]}}